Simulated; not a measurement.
{"material": "P4/mmm CoPt(101) on C2/m TaAs₂(10-1)", "family": "joints between two conductors", "design": {"substrate": "TaAs2", "film": "CoPt", "fit": 1}, "method": "One abrupt interface between two stoichiometric slabs in vacuum, at 0 K, with the film strained to the substrate. Indices are on the axes of each space group's standard setting. Each crystal was relaxed beforehand in r²SCAN+rVV10 in VASP. The learned potential PET-MAD ranked its faces and endings, and with D3 chose the arrangement, and but for magnetic metals and some other magnets set the film's thinning and inner displacements and each slab's far face, which DFT holds as they are. r²SCAN+rVV10 in our DFT code (PAW, 480 eV, dipole correction) relaxed up to 6 Å on each side of the interface, and the same atoms of each slab alone, for up to three pairs of endings. The values are those of the pair with the highest work of separation less the cost of its two cuts, which is the potential's less what the bare slabs gain in DFT.", "check_against_measurements": {"summary": "The works were compared with published values for 30 pairs. The 6 pairs of solid elements, whose values rest on estimated surface energies, were 0.27 J/m² off (root mean square), but the 24 of a metal on a carbide, nitride or boride, mostly measured as liquid drops and then raised by 28% (the median by which the solid metals' calculated surface energies exceed their liquids' measured surface tensions), were 1.3 J/m² too high on average, and their differences hardly beat predicting none (1.15 against 1.26 J/m²). The work functions of 41 faces, nearly all of elements, were 0.31 eV off, and 0.11 eV too low on average. Works between other compounds, and the distance, are unchecked. About a fifth of the library was added after this comparison: most of its magnets, ordered alloys and semimetals, every crystal of over 24 atoms, and those with Pr, Nd or a noble gas.", "properties": {"work of separation": {"bar": "missed, with an error in a change of 1.18 J/m², against a bar of 0.45 and 1.44 for predicting no change", "least_change_taken_as_resolved": "1.45 J/m²"}, "contact potential": {"bar": "missed, with an error in a change of 0.41 eV, against a bar of 0.30 and 0.82 for predicting no change", "least_change_taken_as_resolved": "0.45 eV"}}}, "warnings": ["Nothing tests how far the two crystals would react in time, or whether this interface could be grown. Other faces, endings or oxygen contents can give very different values."], "caution": "Some of these results are doubtful; see the notes after them.", "substrate": {"formula": "TaAs2", "space_group": "C2/m", "lattice_lengths_A": [9.348, 3.406, 7.78], "face": "(10-1)", "cells_in_the_ending": 1, "outer_planes_before_relaxing": "As, As at 0.6 Å, Ta at 1.2 Å, Ta at 1.7 Å", "on_the_relaxed_bare_face": "each element's outermost atom lies at a depth of 0.0 Å for As and 1.2 Å for Ta", "bare_work_function_eV": 5.06}, "film": {"formula": "CoPt", "space_group": "P4/mmm", "lattice_lengths_A": [2.672, 2.672, 3.711], "face": "(101)", "cells_in_the_ending": 1, "outer_planes_before_relaxing": "CoPt, CoPt at 2.2 Å", "on_the_relaxed_bare_face": "each element's outermost atom lies at a depth of 0.0 Å for Pt and 0.1 Å for Co", "note": "The lattice lengths are the unstrained crystal's, and the bare levels the strained film's.", "bare_work_function_eV": 5.2}, "fit": "5 cells of CoPt(101) on 2 of TaAs₂(10-1), with [1-2-1] along [010], in 59.3 Å² and 108 atoms; the film is strained by +1.3% and −4.2% in the plane and +1.6% along its normal", "values": {"work_of_separation_J_per_m2": 2.23, "shortest_distance_across_A": 2.35, "contact_potential_eV": 0.14}, "standard_errors": {}, "definitions": {"work_of_separation_J_per_m2": "The energy to part the interface into two relaxed slabs, with the film still strained.", "shortest_distance_across_A": "The shortest distance between an atom of the substrate and one of the film.", "contact_potential_eV": "The film's work function less the substrate's, on the bare faces that join."}, "search": ["the learned potential PET-MAD, with D3's dispersion, relaxed 32 placings, and has a work of separation of 2.97 J/m² for this one", "TaAs₂ ends, before relaxing and in one cell of its face, in As, As at 0.6 Å, Ta at 1.2 Å, Ta at 1.7 Å", "CoPt ends, before relaxing and in one cell of its face, in CoPt, CoPt at 2.2 Å", "CoPt's (101) is (111) on the fcc-like axes that are often used for it", "the potential has no spin, and was given Ni in place of Co", "in the search, ferromagnetic CoPt kept its bulk's structure throughout"], "other_endings": [], "bonding": "shortest distance across 2.35 Å (Pt–As, the film's atom first); contacts within 1.17 times their covalent radii and 0.7 Å of both atoms' shortest: Pt–As 6.7 per nm² at 2.35–2.64 Å, Co–As 10.1 per nm² at 2.43–2.65 Å, Pt–Ta 1.7 per nm² at 2.91 Å, Co–Ta 1.7 per nm² at 3.14 Å", "structure": {"cell_A": [[-6.812, 0.0, 0.0], [-3.406, -8.699, 0.0], [0.0, 0.0, 40.32]], "symbols": "As As Ta Ta As As As As Ta Ta As As As As Ta Ta As As As As Ta Ta As As As As Ta Ta As As As As Ta Ta As As As As Ta Ta As As As As Ta Ta As As Co Pt Co Pt Co Pt Co Pt Co Pt Co Pt Co Pt Co Pt Co Pt Co Pt Co Pt Co Pt Co Pt Co Pt Co Pt Co Pt Co Pt Co Pt Co Pt Co Pt Co Pt Co Pt Co Pt Co Pt Co Pt Co Pt Co Pt Co Pt Co Pt Co Pt", "substrate_atoms": 48, "positions_from_the_learned_potential_A": [[-3.41, -0.44, 7.01], [-3.41, -5.51, 7.48], [-5.12, -7.37, 8.18], [-5.11, -1.59, 8.73], [-3.4, -3.64, 9.05], [-3.41, -8.6, 9.91], [-5.11, -6.15, 10.54], [-5.11, -2.45, 11.21], [-3.41, -4.42, 11.7], [-6.81, -7.37, 12.29], [-5.11, -0.64, 12.82], [-5.11, -5.64, 13.47], [-3.41, -3.2, 14.18], [-3.41, -8.2, 14.82], [-5.11, -1.47, 15.35], [-5.11, -4.39, 15.91], [-3.4, -6.36, 16.37], [-3.39, -2.67, 17.13], [-5.13, -0.33, 17.74], [-5.1, -5.25, 18.43], [-3.32, -7.19, 18.83], [-6.85, -1.48, 19.69], [-5.1, -3.36, 19.96], [-5.16, -7.57, 20.55], [-6.81, -0.44, 7.01], [-6.82, -5.51, 7.48], [-8.52, -7.37, 8.18], [-1.71, -1.59, 8.73], [-6.81, -3.64, 9.05], [-6.82, -8.6, 9.91], [-8.52, -6.15, 10.54], [-1.71, -2.45, 11.21], [-6.81, -4.42, 11.7], [-3.41, -7.37, 12.29], [-1.7, -0.64, 12.82], [-8.52, -5.64, 13.47], [-6.81, -3.2, 14.18], [-6.81, -8.2, 14.82], [-1.7, -1.47, 15.35], [-8.51, -4.4, 15.93], [-6.8, -6.36, 16.36], [-6.82, -2.67, 17.14], [-1.68, -0.28, 17.83], [-8.51, -5.18, 18.53], [-6.9, -7.19, 18.8], [-3.34, -1.46, 19.59], [-1.76, -3.44, 20.38], [-8.48, -8.43, 20.44], [-4.53, -2.1, 33.31], [-2.14, -2.97, 33.31], [-3.6, -3.29, 31.1], [-3.94, -0.68, 31.1], [-2.67, -4.48, 28.9], [-3.01, -1.87, 28.9], [-4.46, -2.19, 26.7], [-2.08, -3.06, 26.7], [-3.53, -3.38, 24.49], [-3.87, -0.77, 24.49], [-5.33, -1.08, 22.29], [-2.94, -1.95, 22.29], [-2.49, -0.36, 33.31], [-6.91, -1.23, 33.31], [-1.55, -1.55, 31.1], [-5.3, -7.64, 31.1], [-7.44, -2.74, 28.9], [-0.97, -0.13, 28.9], [-2.42, -0.45, 26.7], [-6.85, -1.32, 26.7], [-1.49, -1.64, 24.49], [-5.24, -7.72, 24.49], [-6.69, -8.04, 22.29], [-0.9, -0.21, 22.29], [-3.85, -7.32, 33.31], [-8.28, -8.19, 33.31], [-9.73, -8.51, 31.1], [-3.26, -5.9, 31.1], [-5.39, -1.0, 28.9], [-9.14, -7.09, 28.9], [-3.78, -7.41, 26.7], [-8.21, -8.28, 26.7], [-9.66, -8.59, 24.49], [-3.19, -5.98, 24.49], [-4.65, -6.3, 22.29], [-9.07, -7.17, 22.29], [-8.62, -5.58, 33.31], [-6.23, -6.45, 33.31], [-7.69, -6.77, 31.1], [-8.03, -4.16, 31.1], [-6.76, -7.96, 28.9], [-7.1, -5.35, 28.9], [-8.55, -5.67, 26.7], [-6.17, -6.54, 26.7], [-7.62, -6.85, 24.49], [-7.96, -4.25, 24.49], [-2.6, -4.56, 22.29], [-7.03, -5.43, 22.29], [-6.57, -3.84, 33.31], [-4.19, -4.71, 33.31], [-5.64, -5.03, 31.1], [-5.98, -2.42, 31.1], [-4.71, -6.22, 28.9], [-5.05, -3.61, 28.9], [-6.51, -3.93, 26.7], [-4.12, -4.8, 26.7], [-5.58, -5.12, 24.49], [-5.92, -2.51, 24.49], [-7.37, -2.82, 22.29], [-4.99, -3.69, 22.29]], "relaxed_positions_A": [[-3.41, -0.44, 7.01], [-3.41, -5.51, 7.48], [-5.12, -7.37, 8.18], [-5.11, -1.59, 8.73], [-3.4, -3.64, 9.05], [-3.41, -8.6, 9.91], [-5.11, -6.15, 10.54], [-5.11, -2.45, 11.21], [-3.41, -4.42, 11.7], [-6.81, -7.37, 12.29], [-5.11, -0.64, 12.82], [-5.11, -5.64, 13.47], [-3.41, -3.2, 14.18], [-3.41, -8.2, 14.82], [-5.11, -1.47, 15.35], [-5.11, -4.41, 15.93], [-3.41, -6.36, 16.39], [-3.41, -2.66, 17.11], [-5.12, -0.23, 17.74], [-5.11, -5.18, 18.51], [-3.39, -7.16, 18.86], [-6.85, -1.42, 19.59], [-5.12, -3.32, 20.09], [-5.11, -8.18, 20.52], [-6.81, -0.44, 7.01], [-6.82, -5.51, 7.48], [-8.52, -7.37, 8.18], [-1.71, -1.59, 8.73], [-6.81, -3.64, 9.05], [-6.82, -8.6, 9.91], [-8.52, -6.15, 10.54], [-1.71, -2.45, 11.21], [-6.81, -4.42, 11.7], [-3.41, -7.37, 12.29], [-1.7, -0.64, 12.82], [-8.52, -5.64, 13.47], [-6.81, -3.2, 14.18], [-6.81, -8.2, 14.82], [-1.7, -1.47, 15.35], [-8.52, -4.41, 15.94], [-6.82, -6.37, 16.4], [-6.82, -2.66, 17.12], [-1.7, -0.23, 17.76], [-8.51, -5.17, 18.56], [-6.83, -7.16, 18.88], [-3.39, -1.4, 19.53], [-1.78, -3.33, 20.28], [-8.51, -8.32, 20.48], [-4.47, -2.08, 33.37], [-2.09, -2.95, 33.37], [-3.54, -3.27, 31.16], [-3.88, -0.66, 31.16], [-2.61, -4.45, 28.96], [-2.95, -1.84, 28.96], [-4.42, -2.2, 26.75], [-2.03, -3.09, 26.77], [-3.52, -3.39, 24.6], [-3.87, -0.82, 24.54], [-5.27, -1.24, 22.3], [-2.92, -2.1, 22.32], [-2.43, -0.34, 33.37], [-6.86, -1.21, 33.37], [-1.5, -1.53, 31.16], [-5.25, -7.62, 31.16], [-7.38, -2.71, 28.96], [-0.91, -0.1, 28.96], [-2.39, -0.47, 26.76], [-6.8, -1.33, 26.78], [-1.52, -1.74, 24.62], [-5.23, -7.79, 24.6], [-6.68, -8.14, 22.38], [-0.8, -0.48, 22.53], [-3.79, -7.3, 33.37], [-8.22, -8.17, 33.37], [-9.67, -8.49, 31.16], [-3.2, -5.88, 31.16], [-5.34, -0.97, 28.96], [-9.08, -7.06, 28.96], [-3.74, -7.41, 26.75], [-8.16, -8.3, 26.77], [-9.63, -8.59, 24.65], [-3.22, -5.99, 24.59], [-4.68, -6.49, 22.32], [-9.11, -7.23, 22.47], [-8.56, -5.56, 33.37], [-6.18, -6.43, 33.37], [-7.63, -6.75, 31.16], [-7.97, -4.14, 31.16], [-6.7, -7.93, 28.96], [-7.04, -5.32, 28.96], [-8.53, -5.69, 26.75], [-6.13, -6.55, 26.77], [-7.64, -6.9, 24.58], [-7.95, -4.3, 24.52], [-2.54, -4.65, 22.29], [-7.0, -5.62, 22.32], [-6.52, -3.82, 33.37], [-4.13, -4.69, 33.37], [-5.59, -5.01, 31.16], [-5.93, -2.4, 31.16], [-4.66, -6.19, 28.96], [-5.0, -3.58, 28.96], [-6.47, -3.94, 26.74], [-4.1, -4.8, 26.79], [-5.6, -5.18, 24.57], [-5.93, -2.54, 24.55], [-7.3, -3.01, 22.31], [-4.93, -3.91, 22.4]], "largest_force_eV_per_A": 0.078}, "notes_on_the_results": {"warnings": ["TaAs₂ has few states at its Fermi level, which its faces, strain or doping can therefore move, and it's calculated without spin–orbit coupling."]}, "run_times": ["structure search with the learned potential PET-MAD and D3 (108 atoms): 143 s on 16 vCPUs (Intel Xeon).", "r²SCAN+rVV10 relaxation of a slab in our DFT code, 4 runs (48 to 108 atoms): 64 to 4,132 s each on 16 vCPUs (AMD EPYC, Intel Xeon).", "r²SCAN+rVV10 single point of a slab in our DFT code, 2 runs (60 to 108 atoms): 123 to 2,572 s each on 60 vCPUs (Intel Xeon).", "r²SCAN+rVV10 single point of a slab in our DFT code (48 atoms): 162 s on 16 vCPUs (Intel Xeon).", "r²SCAN+rVV10 single point of a slab in our DFT code, with no result as it stopped with an error, 2 runs: 119 to 155 s each on 16 vCPUs (AMD EPYC)."]}